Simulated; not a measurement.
{"formula": "La6NiOs2Br3", "space_group": "C2/m", "property": "relaxed structure and formation energy", "method": {"name": "r²SCAN+rVV10", "program": "our DFT code"}, "notes": ["A learned potential took the relaxation's first steps, and DFT finished it. No distortion of lower symmetry was looked for, except any that an order of spins or orbitals brings, so the crystal may be unstable against one.", "The values with spin–orbit coupling rest on a further run, with no atom moved. All the others leave it out. In our tests on six compounds, our DFT code and VASP differed by 0.01 eV per atom on average in the coupling's effect on the formation energy.", "The hull is built from a list of measured and predicted phases of these elements, in the same method. Most of those were relaxed by a learned potential and then loosely by DFT, which in a few left the potential's cell as it was.", "In our tests the cohesive energies of 22 transition metals missed by 0.4 eV per atom on average, and a compound carries its elements' errors in proportion.", "The states at the Fermi level are averaged over about 0.1 eV.", "A label such as La1 counts that element's sites, in the structure's order.", "Our list of phases has no other structure of this formula, so none was compared."], "structure": {"cell": {"a": 7.144, "b": 12.377, "c": 8.186, "beta": 106.95}, "sites": [["La", "4i", 0.2726, 0, 0.8021], ["La", "8j", 0.2349, 0.1691, 0.1974], ["Ni", "2a", 0, 0, 0], ["Os", "4g", 0, 0.3335, 0], ["Br", "2d", 0, 0.5, 0.5], ["Br", "4h", 0, 0.1679, 0.5]], "relaxed_in": "r²SCAN+rVV10", "before_relaxation": {"source": "a calculated one from the Alexandria database", "space_group": "C2/m", "cell": {"a": 7.223, "b": 12.513, "c": 8.292, "beta": 106.88}, "sites": [["La", "4i", 0.2742, 0, 0.8045], ["La", "8j", 0.2348, 0.1697, 0.1955], ["Ni", "2a", 0, 0, 0], ["Os", "4g", 0, 0.3334, 0], ["Br", "2d", 0, 0.5, 0.5], ["Br", "4h", 0, 0.1679, 0.5]]}}, "values": {"formation_energy_eV_per_atom": -0.979, "energy_above_hull_meV_per_atom": 0, "cohesive_energy_eV_per_atom": 5.31, "band_gap_eV": 0.0, "states_at_fermi_level_per_eV_per_atom": 0.37, "unenhanced_sommerfeld_coefficient_mJ_per_K2_per_mol_of_atoms": 0.87, "density_g_per_cm3": 7.25, "volume_Å3_per_atom": 28.85, "magnetic_order": "none", "formation_energy_with_spin_orbit_eV_per_atom": -0.96, "band_gap_with_spin_orbit_eV": 0.0, "states_at_fermi_level_with_spin_orbit_per_eV_per_atom": 0.38, "dimensions_of_bonding": 3, "is_polar": false, "nearest_neighbours_Å": {"La–Os": 2.82, "La–Ni": 2.87, "La–Br": 3.33}, "neighbours": {"La1": "2 Os at 2.82 Å, 1 Ni at 2.87 Å and 3 Br (1 at 3.33 and 2 at 3.38 Å)", "La2": "2 Os at 2.83 Å, 1 Ni at 2.87 Å and 3 Br (1 at 3.33 and 2 at 3.37 Å)", "Ni": "6 La at 2.87 Å [octahedron, angles 86 to 94°]", "Os": "6 La (2 at 2.82 and 4 at 2.83 Å) [octahedron, angles 86 to 93°]", "Br1": "6 La (2 at 3.33 and 4 at 3.37 Å) [BrLa₆ octahedron, angles 75 to 105°]", "Br2": "6 La (2 at 3.33, 2 at 3.37 and 2 at 3.38 Å) [BrLa₆ octahedron, angles 75 to 105°]"}, "shortest_distances_of_other_pairs_Å": {"La–La": 3.86}, "lowest_mixture_of_other_formulas": [{"formula": "La3OsBr3", "space_group": "I4_132", "share_of_atoms": 0.471, "formation_energy_eV_per_atom": -1.483, "structure_is_by_analogy": true}, {"formula": "La7Os3", "space_group": "Pnma", "share_of_atoms": 0.288, "formation_energy_eV_per_atom": -0.163, "structure_is_by_analogy": true}, {"formula": "La2Ni2Br", "space_group": "P-6m2", "share_of_atoms": 0.208, "formation_energy_eV_per_atom": -0.882, "structure_is_by_analogy": true}, {"formula": "La2Os2Br", "space_group": "P6_3/mmc", "share_of_atoms": 0.032, "formation_energy_eV_per_atom": -0.778, "structure_is_by_analogy": true}], "energy_above_that_mixture_meV_per_atom": -24}, "notes_on_the_results": {"notes": ["Through its 3 Br, each La shares edges with 3 La, and corners with 9 La (La–Br–La 75 to 180°). That count leaves out Ni and Os.", "The formation energy is relative to double hcp La, ferromagnetic fcc Ni, hcp Os and solid Br₂.", "No lower state came from starting with parallel spins."], "on_the_method": {"known_error": "On compounds with a large volume per atom in our tests, it missed measured formation enthalpies by 0.06 eV per atom and volumes by 1.7% on average. Its competing phases and elements may have used any of our builds. Put on one zero, their energies agreed within 0.13 meV per atom in nine of ten, but about one magnetic run in fifty ended in another state."}}, "run_times": {"relaxation_and_ground_state": ["The learned potential PET-OMat, first guess at the structure, which DFT may not use (12 atoms): 13 s on 4 vCPUs (AMD EPYC).", "Our DFT code, r²SCAN+rVV10 single point (12 atoms, 30 k-points, spin-polarised): 60 s on 4 vCPUs (Intel Xeon).", "Our DFT code, r²SCAN+rVV10 single point, 4 runs (12 atoms): from 5 s (100 k-points, light settings) to 35 s (100 k-points, spin-polarised, light settings) on 16 vCPUs, summing to 76 s.", "Our DFT code, r²SCAN+rVV10 relaxation (12 atoms, 108 k-points, 4 steps): 21 s on 16 vCPUs (Intel Xeon).", "Our DFT code, r²SCAN+rVV10 single point with band energies (12 atoms, 180 k-points, bands at 215 k-points): 16 s on 16 vCPUs (AMD EPYC).", "Our DFT code, r²SCAN+rVV10 single point with density of states (12 atoms, 4×4×4 k-mesh, 8×8×8 k-mesh for the density of states): 17 s on 16 vCPUs (Intel Xeon).", "Our DFT code, r²SCAN+rVV10+SOC single point with density of states (12 atoms, 4×4×4 k-mesh, 8×8×8 k-mesh for the density of states): 1.9 min on 16 vCPUs (Intel Xeon).", "Together these used 70 vCPU-minutes."]}}